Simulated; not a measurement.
{"formula": "Ba2Ni2Sb2N", "space_group": "C2/m", "property": "magnetic ground state among collinear orders", "method": {"name": "r²SCAN", "program": "dft", "known_error": "On metals of V to Ni other than oxides and halides in our tests, it told rightly whether a magnet has a net moment or is an antiferromagnet in 82 of 96, made strong magnets' net moments 14% too large on average, and gave moments to 13 of 22 that have no magnetic order. Its competing phases and elements may have used any of our builds. Put on one zero, their energies agreed within 0.13 meV per atom in nine of ten, but about one magnetic run in fifty ended in another state."}, "notes": ["The moments are spins alone, and a site's is that within a sphere whose radius is about 0.4 of its atom's shortest bond.", "The values with spin–orbit coupling rest on a further run, with no atom moved and the spins started along c. All the others leave it out.", "The polarisation is averaged over about 0.1 eV.", "Moments that are too large can reverse the polarisation's sign, as they do in iron.", "In our tests r²SCAN made most magnetic metals' net moments too large, a few by over half. A weak moment can be several times too large, and even a large one may not be real."], "caution": "Some of these results are doubtful; see the notes after them.", "values": {"magnetic_order": "ferromagnetic", "kind_of_order_is_decided_in_this_method": false, "net_moment_μB_per_formula_unit": 0.36, "magnetisation_T": 0.025, "site_moments_μB": {"Ni": 0.13, "N": 0.09}, "spin_polarisation_at_fermi_level_percent": 25, "with_spin_orbit": {"net_spin_moment_μB_per_formula_unit": 0.39}, "without_it_on_the_same_k_points": {"net_spin_moment_μB_per_formula_unit": 0.41}, "list_of_orders": [{"order": "parallel spins", "energy_meV_per_magnetic_atom": 0}, {"order": "no moments", "energy_meV_per_magnetic_atom": 2.4}]}, "structure": {"cell": {"a": 12.956, "b": 4.25, "c": 7.693, "beta": 127.15}, "sites": [["Ba", "4i", 0.4473, 0, 0.1881], ["Ni", "4i", 0.1587, 0, 0.2446], ["Sb", "4i", 0.2022, 0, 0.6193], ["N", "2a", 0, 0, 0]], "relaxed_in": "r²SCAN", "starting_structure": "a calculated one from the Alexandria database"}, "ground_state": {"method": "r²SCAN", "program": "dft", "energy_above_hull_meV_per_atom": 9}, "notes_on_the_results": {"notes": ["By their coarse meshes of k-points, the list's energies can be several meV off.", "The magnetic order is undecided, since the lowest states are too close to rank with confidence. One of them has no moments, and the values are for another. The pairs that N bridges at over 140° are Ni–N–Ni at 3.52 Å (180°). DFT often gives a metal weak moments that the real one lacks, so this one's may not be real.", "No state is clearly lower than this one, of those found from seven collinear starts. The list's distances and energies, per Ni, are from rougher runs with fewer k-points, on the structure relaxed from parallel spins. With the full k-points, and relaxed only where that promised a gain, the best other state lies 2.3 meV per Ni higher. One rougher run, whose opposed spins are slight within the atomic spheres, ended 0.3 meV per Ni above parallel spins, and isn't counted among the other states."]}}